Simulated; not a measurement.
{"formula": "La2Ru3Ga5", "space_group": "Ibam", "property": "relaxed structure and formation energy", "method": {"name": "r²SCAN", "program": "dft", "known_error": "On alloys and other crystals with few anions or none in our tests, it missed measured formation enthalpies by 0.05 eV per atom and volumes by 1.5% on average. Its competing phases and elements may have used any of our builds. Put on one zero, their energies agreed within 0.13 meV per atom in nine of ten, but about one magnetic run in fifty ended in another state."}, "notes": ["A learned potential took the relaxation's first steps, and DFT finished it. No distortion of lower symmetry was looked for, except any that an order of spins or orbitals brings, so the crystal may be unstable against one.", "The hull is built from a list of measured and predicted phases of these elements, in the same method. Most of those were relaxed by a learned potential and then loosely by DFT, which in a few left the potential's cell as it was.", "In our tests the cohesive energies of 22 transition metals missed by 0.4 eV per atom on average, and a compound carries its elements' errors in proportion.", "The states at the Fermi level are averaged over about 0.1 eV.", "A label such as Ru1 counts that element's sites, in the structure's order.", "The formation energy is relative to double hcp La, hcp Ru and α-Ga.", "Our list of phases has no other structure of this formula, so none was compared.", "The calculation leaves out spin–orbit coupling, which is strong on Ru, and can change or remove the moments, and with them the order and any gap.", "r²SCAN can give a metal moments that are too large, or that the real one lacks, and can choose the wrong order."], "caution": "Some of these results are doubtful; see the notes after them.", "structure": {"cell": {"a": 10.035, "b": 12.934, "c": 5.827}, "sites": [["La", "8j", 0.2253, 0.3598, 0], ["Ru", "4a", 0, 0, 0.25], ["Ru", "8j", 0.0827, 0.649, 0], ["Ga", "4b", 0.5, 0, 0.25], ["Ga", "8g", 0, 0.2033, 0.25], ["Ga", "8j", 0.1768, 0.0877, 0]], "relaxed_in": "r²SCAN", "before_relaxation": {"source": "a calculated one from the Alexandria database", "space_group": "Ibam", "cell": {"a": 10.039, "b": 13.046, "c": 5.872}, "sites": [["La", "8j", 0.2246, 0.358, 0], ["Ru", "4a", 0, 0, 0.25], ["Ru", "8j", 0.0811, 0.6505, 0], ["Ga", "4b", 0.5, 0, 0.25], ["Ga", "8g", 0, 0.2013, 0.25], ["Ga", "8j", 0.1795, 0.0847, 0]]}}, "values": {"formation_energy_eV_per_atom": -0.548, "energy_above_hull_meV_per_atom": 33, "cohesive_energy_eV_per_atom": 4.64, "band_gap_eV": 0.0, "states_at_fermi_level_per_eV_per_atom": 0.57, "unenhanced_sommerfeld_coefficient_mJ_per_K2_per_mol_of_atoms": 1.33, "density_g_per_cm3": 8.16, "volume_Å3_per_atom": 18.91, "magnetic_order": "ferromagnetic", "kind_of_order_is_decided_in_this_method": false, "net_moment_μB_per_formula_unit": 0.52, "dimensions_of_bonding": 3, "is_polar": false, "nearest_neighbours_Å": {"Ru–Ga": 2.54, "La–Ru": 3.09}, "neighbours": {"La": "6 Ru at 3.09 to 3.61 Å and 10 Ga at 3.11 to 3.55 Å", "Ru1": "6 Ga (4 at 2.56 and 2 at 2.63 Å), 2 Ru at 2.91 Å and 4 La at 3.61 Å", "Ru2": "5 Ga (3 at 2.54 and 2 at 2.55 Å), 4 La (1 at 3.09, 2 at 3.25 and 1 at 3.34 Å) and 2 Ru at 3.35 Å", "Ga1": "4 Ru at 2.55 Å, 2 Ga at 2.91 Å and 4 La at 3.24 Å", "Ga2": "3 Ru (2 at 2.54 and 1 at 2.63 Å), 4 Ga (2 at 2.74 and 2 at 2.91 Å) and 4 La (2 at 3.22 and 2 at 3.37 Å)", "Ga3": "3 Ru (1 at 2.54 and 2 at 2.56 Å), 2 Ga at 2.74 Å and 4 La (1 at 3.11, 2 at 3.15 and 1 at 3.55 Å)"}, "lowest_mixture_of_other_formulas": [{"formula": "LaRu2Ga3", "space_group": "Cmcm", "share_of_atoms": 0.6, "formation_energy_eV_per_atom": -0.54, "structure_is_from": "Alexandria"}, {"formula": "LaRuGa2", "space_group": "Pnma", "share_of_atoms": 0.4, "formation_energy_eV_per_atom": -0.643, "structure_is_from": "OQMD"}], "energy_above_that_mixture_meV_per_atom": 33}, "notes_on_the_results": {"notes": ["The magnetic order is undecided, since the lowest states are too close to rank with confidence."]}, "run_times": {"relaxation_and_ground_state": ["The learned potential PET-MAD, first guess at the structure, which DFT may not use (20 atoms): 10 s on 4 vCPUs (AMD EPYC).", "r²SCAN single point, 2 runs (20 atoms): 14 s (96 k-points, light settings) and 26 s (32 k-points, spin-polarised) on 4 vCPUs (AMD EPYC).", "r²SCAN single point, 9 runs (spin-polarised): from 8 s (20 atoms, 96 k-points, light settings) to 4.9 min (40 atoms, 160 k-points) on 16 vCPUs, summing to 9.3 min.", "r²SCAN relaxation (20 atoms, 135 k-points, spin-polarised, 7 steps): 1.9 min on 16 vCPUs (Intel Xeon).", "r²SCAN single point, 4 runs (spin-polarised, light settings): from 43 s (40 atoms, 48 k-points) to 7.7 min (80 atoms, 32 k-points) on 16 vCPUs, summing to 11 min.", "r²SCAN single point with band energies (20 atoms, 320 k-points, bands at 122 k-points, spin-polarised): 61 s on 16 vCPUs (AMD EPYC).", "Together these used 6.3 vCPU-hours."]}}